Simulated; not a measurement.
{"formula": "Rh2MnAl", "space_group": "Fm-3m", "property": "orbital make-up of the electronic states", "method": {"name": "r²SCAN, with Löwdin's projections of the states", "program": "our DFT code", "known_error": "In our tests on 61 crystals, our DFT code and VASP agreed within 0.05 eV on a centre and 1 point on a share nine times in ten, but another choice of orbitals often changes a share by 10 to 60% of itself, and typically moves a centre by 0.1 eV, or by 0.3 for an early metal's d and 0.7 for a metal's p."}, "notes": ["Our DFT code projects the states on free atoms' orbitals, made orthogonal by Löwdin's method, and our own script averages over energy, so counts and shares are approximate.", "A shell's centre is the mean energy of the middle 80% of its filled states, over all its element's atoms, and its marks are the means around their 10% and 90% points. Its count includes its share of the bonds, so a formally empty shell has one too.", "Energies are from the Fermi level, and states are counted down to −12 eV, or −17 for Al 3p. A shell may have gaps between its marks, so its centre is a mean and needn't be a level. Weight in a distant band can pull a mark far out, and the centre too.", "Densities of states are of both spins, and are converged to about 5%, except beside narrow peaks and in dips. Those at the Fermi level are averaged over about 0.1 eV, so beside a steep edge they take in its tail.", "The rest of the states lies in shells that aren't named, such as most elements' outer s, or in no orbital, as between the atoms. Most metals' empty p shells aren't projected on, so their neighbours' counts and shares take in part of that weight.", "The remaining notes are on the crystal's structure and ground state.", "r²SCAN can give a metal moments that are too large, or that the real one lacks, and can choose the wrong order."], "structure": {"cell": {"a": 6.013}, "sites": [["Rh", "8c", 0.25, 0.25, 0.25], ["Mn", "4a", 0, 0, 0], ["Al", "4b", 0.5, 0.5, 0.5]], "relaxed_in": "r²SCAN", "starting_structure": "a calculated one from the Materials Project"}, "values": {"filled_shells": {"Rh 4d": {"electrons_per_atom": 8.5, "centre_eV": -2.82, "lower_mark_eV": -4.9, "upper_mark_eV": -1.0}, "Mn 3d": {"electrons_per_atom": 5.5, "centre_eV": -2.91, "lower_mark_eV": -4.8, "upper_mark_eV": -1.1}, "Al 3p": {"electrons_per_atom": 2.2, "centre_eV": -3.8, "lower_mark_eV": -6.0, "upper_mark_eV": -1.2}}, "states_at_the_fermi_level_per_eV_per_atom": 0.47, "mean_states_per_eV_per_atom_in_ranges_from_the_fermi_level": {"−1.5 to 0 eV": 0.75, "−0.3 to 0 eV": 0.54, "0 to 0.3 eV": 0.33, "0 to 1.5 eV": 0.39}, "shares_at_the_fermi_level_percent": {"Rh 4d": 69, "Mn 3d": 15, "Al 3p": 8, "the rest": 8}, "states_at_the_fermi_level_per_eV_per_atom_of_its_element": {"Rh 4d": 0.64, "Mn 3d": 0.29, "Al 3p": 0.14}}, "ground_state": {"method": "r²SCAN", "program": "our DFT code", "energy_above_hull_meV_per_atom": 0, "magnetic_order": "antiferromagnetic"}, "notes_on_the_results": {"notes": ["Within 1.5 eV of the Fermi level the density of states, per eV and atom and averaged over about 0.1 eV, is highest (1.80) at the lower end of that range. Within 1.5 eV of the Fermi level it is lowest (0.19) at +0.55 eV."]}, "run_times": {"this_property": ["Our DFT code, r²SCAN single point with density of states (8 atoms, 10×10×10 k-mesh, 18×18×18 k-mesh for the density of states, spin-polarised): 17 s on 16 vCPUs (AMD EPYC)."]}}